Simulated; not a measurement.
{"formula": "TlZnScF6", "space_group": "Imma", "property": "relaxed structure and formation energy", "method": {"name": "r²SCAN", "program": "our DFT code", "known_error": "On oxides and halides in our tests, it missed measured formation enthalpies by 0.07 eV per atom and volumes by 1% on average. Its competing phases and elements may have used any of our builds. Put on one zero, their energies agreed within 0.13 meV per atom in nine of ten, but about one magnetic run in fifty ended in another state."}, "notes": ["A learned potential took the relaxation's first steps, and DFT finished it. No distortion of lower symmetry was looked for, except any that an order of spins or orbitals brings, so the crystal may be unstable against one.", "The values with spin–orbit coupling rest on a further run, with no atom moved. All the others leave it out. In our tests on six compounds, our DFT code and VASP differed by 0.01 eV per atom on average in the coupling's effect on the formation energy.", "The hull is built from a list of measured and predicted phases of these elements, in the same method. Most of those were relaxed by a learned potential and then loosely by DFT, which in a few left the potential's cell as it was.", "In our tests the cohesive energies of 22 transition metals missed by 0.4 eV per atom on average, and a compound carries its elements' errors in proportion.", "Without spin–orbit coupling, which lowers free atoms of Tl, Pb, Bi and Po, the cohesive energy is too high.", "A label such as F1 counts that element's sites, in the structure's order.", "Our list of phases has no other structure of this formula, so none was compared.", "The gap of a halide in r²SCAN is typically 25 to 35% too narrow, by our tests.", "With spin–orbit coupling a gap in r²SCAN is usually too narrow, so it needn't be nearer the real one than the gap without."], "structure": {"cell": {"a": 7.338, "b": 7.644, "c": 10.749}, "sites": [["Tl", "4e", 0, 0.25, 0.5505], ["Zn", "4c", 0.25, 0.25, 0.25], ["Sc", "4a", 0, 0, 0], ["F", "4e", 0, 0.25, 0.3154], ["F", "4e", 0, 0.25, 0.9345], ["F", "16j", 0.2008, 0.0636, 0.1181]], "relaxed_in": "r²SCAN", "before_relaxation": {"source": "a calculated one from the Alexandria database", "space_group": "Imma", "cell": {"a": 7.471, "b": 7.759, "c": 10.839}, "sites": [["Tl", "4e", 0, 0.25, 0.5602], ["Zn", "4c", 0.25, 0.25, 0.25], ["Sc", "4a", 0, 0, 0], ["F", "4e", 0, 0.25, 0.3206], ["F", "4e", 0, 0.25, 0.936], ["F", "16j", 0.1979, 0.0605, 0.1196]]}}, "values": {"formation_energy_eV_per_atom": -3.18, "energy_above_hull_meV_per_atom": 27, "cohesive_energy_eV_per_atom": 4.61, "band_gap_eV": 4.48, "gap_is_direct": true, "least_direct_gap_eV": 4.48, "density_g_per_cm3": 4.72, "volume_Å3_per_atom": 16.75, "magnetic_order": "none", "formation_energy_with_spin_orbit_eV_per_atom": -3.157, "band_gap_with_spin_orbit_eV": 4.18, "least_direct_gap_with_spin_orbit_eV": 4.18, "dimensions_of_bonding": 3, "is_polar": false, "nearest_neighbours_Å": {"Zn–F": 1.96, "Sc–F": 2.0, "Tl–F": 2.53}, "neighbours": {"Tl": "1 F at 2.53 Å [4 more F at 3.18 Å]", "Zn": "6 F (2 at 1.96 and 4 at 2.04 Å) [ZnF₆ octahedron, angles 85 to 95°]", "Sc": "6 F (4 at 2.00 and 2 at 2.04 Å) [ScF₆ octahedron, angles 85 to 95°]", "F1": "2 Zn at 1.96 Å (138° apart) and 1 Tl at 2.53 Å", "F2": "2 Sc at 2.04 Å (140° apart)", "F3": "1 Sc at 2.00 Å and 1 Zn at 2.04 Å (Sc–F–Zn 138°)"}, "shortest_distances_of_other_pairs_Å": {"Zn–Zn": 3.67, "Tl–Zn": 3.71, "Zn–Sc": 3.77, "Sc–Sc": 3.82, "Tl–Tl": 3.97}, "lowest_mixture_of_other_formulas": [{"formula": "TlSc2F7", "space_group": "Cmmm", "share_of_atoms": 0.556, "formation_energy_eV_per_atom": -3.82, "structure_is_from": "Alexandria"}, {"formula": "TlZnF3", "space_group": "Pm-3m", "share_of_atoms": 0.278, "formation_energy_eV_per_atom": -2.348, "structure_is_from": "the Materials Project"}, {"formula": "ZnF2", "space_group": "P4_2/mnm", "share_of_atoms": 0.167, "formation_energy_eV_per_atom": -2.591, "structure_is_from": "the Materials Project"}], "energy_above_that_mixture_meV_per_atom": 27}, "notes_on_the_results": {"notes": ["Through its 6 F, Zn shares corners with 2 Zn (Zn–F–Zn 138°) and 4 Sc. Through its 6 F, Sc shares corners with 4 Zn and 2 Sc (Sc–F–Sc 140°). That count leaves out Tl.", "The formation energy is relative to hcp Tl, hcp Zn, hcp Sc (ferromagnetic in r²SCAN, unlike the real metal; the moments lower that metal by about 40 meV per Sc atom) and F₂ molecules.", "No moments survive from a start with parallel spins.", "The band gap is direct, at the zone-boundary point k = (0, 0, 1). Here k is in the reciprocal axes of the conventional cell."]}, "run_times": {"relaxation_and_ground_state": ["The learned potential PET-MAD, first guess at the structure, which DFT may not use (18 atoms): 17 s on 4 vCPUs (Intel Xeon).", "Our DFT code, r²SCAN single point, 2 runs (18 atoms, 3×3×3 k-mesh): 15 s and 25 s (spin-polarised) on 4 vCPUs (Intel Xeon).", "Our DFT code, r²SCAN relaxation (18 atoms, 3×3×3 k-mesh, 6 steps): 29 s on 4 vCPUs (Intel Xeon).", "Our DFT code, r²SCAN relaxation (18 atoms, 5×5×5 k-mesh, 2 steps): 10 s on 16 vCPUs (Intel Xeon).", "Our DFT code, r²SCAN single point with band energies (18 atoms, 3×3×3 k-mesh, bands at 55 k-points): 12 s on 16 vCPUs (Intel Xeon).", "Our DFT code, r²SCAN single point with band energies (18 atoms, 3×3×3 k-mesh, bands at 4 k-points): 8 s on 4 vCPUs (Intel Xeon).", "Our DFT code, r²SCAN+SOC single point with band energies, 2 runs (18 atoms, 3×3×3 k-mesh): 12 s (bands at 10 k-points) and 12 s (with a search for the band edges over many further k-points) on 16 vCPUs (Intel Xeon).", "Together these used 19 vCPU-minutes."]}}